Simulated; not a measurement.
{"formula": "SbAsSe3", "space_group": "Pnma", "property": "point defect", "of": {"defect": "Sn on As's site"}, "method": {"name": "HSE06 supercell at one k-point, with the atoms held where r²SCAN+rVV10 left them after a search in PBEsol, and corrected for its size", "program": "VASP 6.6.1, with our DFT code for the band gap and the permittivities, and pydefect 0.10.1 for the correction"}, "notes": ["Charges from +1 to −1 were calculated, in a supercell of 60 atoms whose images lie 9.6 Å apart. There, at one mean-value k-point, away from Γ, VASP relaxed nine defect structures with PBEsol, and then, with r²SCAN+rVV10, the best at each charge that the defect held. A relaxation stops, often at its first step in the second functional, once it is predicted to gain under 4 meV more in the first or 8 meV in the second, and that gain is counted. One that runs out of steps may have up to 50 meV left. The size correction (after Kumagai and Oba) uses a static permittivity of 23 to 132 by axis.", "Only the nearest neighbours are listed, so longer bonds may be left out.", "The remaining notes are on the crystal's structure and ground state.", "Without spin–orbit coupling, a narrow gap in r²SCAN+rVV10 of a compound of Sb, Te, Hg or Tl can be too wide as well as too narrow."], "values": {"host_band_gap_eV": 0.93, "stable_charges": [1, -1], "further_charges_may_be_stable": true, "transition_levels": [{"charges": "+1/-1", "above_valence_band_eV": 0.77, "below_conduction_band_eV": 0.16}]}, "structure": {"cell": {"a": 9.62, "b": 3.872, "c": 13.866}, "sites": [["Sb", "4c", 0.0293, 0.25, 0.1361], ["As", "4c", 0.1468, 0.25, 0.555], ["Se", "4c", 0.1656, 0.25, 0.9725], ["Se", "4c", 0.2991, 0.25, 0.7099], ["Se", "4c", 0.5023, 0.25, 0.1199]], "relaxed_in": "r²SCAN+rVV10", "starting_structure": "a calculated one from the Alexandria database"}, "ground_state": {"method": "r²SCAN+rVV10", "program": "our DFT code", "energy_above_hull_meV_per_atom": 14, "magnetic_order": "none"}, "notes_on_the_results": {"notes": ["VASP then ran HSE06 on three of the defect's structures and on the perfect cell, with the atoms held. Those are the states that were stable in r²SCAN or might become so, and the hybrid hasn't tested any other charge. The valence-band top is the perfect cell's highest level, moved by r²SCAN's step from its k-point to the true top, and the gap of 0.9 eV is HSE06's by our DFT code. These values leave out spin–orbit coupling, which narrows the ground state's gap by 0.03 eV.", "As the Fermi level rises through the gap, the defect's charge goes from +1 to −1. (+1/−1) lies 0.77 eV above the valence-band top and 0.16 eV below the conduction-band bottom. It takes more than one electron at once, but there the charge 0 lies 0.05 eV higher, so near that a negative U isn't shown.", "Counting from the valence-band top, the study from r²SCAN+rVV10's energies, in the same gap, has (+1/−1) at 0.72 eV.", "At a charge of −1, it has 6 Se at 2.80 to 2.99 Å, where As had 6 Se at 2.57 to 2.88 Å. At a charge of +1, it has 6 Se at 2.66 to 2.82 Å, where As had 6 Se at 2.57 to 2.88 Å."], "on_the_method": {"known_error": "Twenty donors' levels were 0.13 eV from measured ones on average, but the eight deeper than 0.1 eV were 0.3 off and the worst 1.2."}}, "run_times": {"this_property": ["Our DFT code, r²SCAN single point, 2 runs (20 atoms): 14 s (20 k-points) and 42 s (72 k-points) on 4 vCPUs.", "Our DFT code, r²SCAN single point with band energies (20 atoms, 48 k-points, bands at 75 k-points): 3 s on one H100 GPU.", "Our DFT code, r²SCAN single point with band energies, 4 runs (20 atoms, 48 k-points): from 17 s (bands at 17 k-points) to 67 s (bands at 24 k-points) on 4 vCPUs, summing to 2.1 min.", "Our DFT code, HSE06 single point with band energies (20 atoms, 32 k-points, bands at 9 k-points): 10 min on 32 vCPUs (Intel Xeon).", "Our DFT code, r²SCAN single point with band energies (20 atoms, 48 k-points, bands at 4 k-points): 35 s on 4 vCPUs (Intel Xeon 6975P-C).", "Our DFT code, r²SCAN DFPT Γ-point phonons, permittivity and Born charges with their ground state (20 atoms, 72 k-points, further k-points of its own for the field's response): 14 s on one H100 GPU.", "pydefect, finite-size charge corrections, 10 runs: 2 to 3 s each on 4 vCPUs (AMD EPYC), summing to 26 s.", "Its runs, timed or not, include those on the perfect crystal, and the semilocal search for the defect's structures."]}}